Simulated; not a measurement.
{"formula": "BaCa2Mg9", "space_group": "R-3m", "property": "surface energy and work function", "of": {"face": "(1 0 -1 1)", "terminations": ["half a plane of Ca, with Mg at 0.34 Å beneath it as cut", "half a plane of Ca, with Mg at 1.01 Å beneath it as cut"]}, "method": {"name": "r²SCAN on a slab", "program": "dft", "known_error": "In our r²SCAN tests, work functions were 0.2 eV too low on average and up to 0.7 (37 faces of 16 crystals), and five elements' mean surface energies within 21% of measurement; compounds' are untested."}, "notes": ["The surface stress is rough: in our test on one face of a metal, it went from 0.8 to 1.9 N/m with the mesh and the thickness.", "The cut leaves half of one plane on each side, and a face that ends in a whole plane can have very different values.", "The cut breaks 14.0 Ca–Mg (3.62 to 3.69 Å), 12.4 Mg–Mg (3.08 to 3.63 Å), 10.9 Ba–Mg (3.63 to 4.05 Å), 2.3 Ca–Ca (3.87 Å) and 0.8 Ba–Ca (4.37 Å) bonds per nm², for the two new faces together.", "The slab's two sides differ, so its energy and stress are their means, and any pair of numbers is in the order of the terminations.", "The slab is bare and stoichiometric. A learned potential (PET-OMat) chose its cut and starting positions, from which r²SCAN relaxed it, with its middle held. A reconstruction may have been missed, and no other thickness was tried."], "structure": {"cell": {"a": 6.287, "c": 30.186}, "sites": [["Ba", "3a", 0, 0, 0], ["Ca", "6c", 0, 0, 0.1446], ["Mg", "3b", 0, 0, 0.5], ["Mg", "6c", 0, 0, 0.3338], ["Mg", "18h", 0.165, 0.835, 0.2488]], "relaxed_in": "r²SCAN", "starting_structure": "a calculated one from the Alexandria database", "slab": {"atoms": 48, "thickness_A": 10.7, "surface_cell": {"a": 10.7, "b": 12.57, "gamma": 72.9}}}, "values": {"mean_surface_energy_J_per_m2": 0.71, "work_function_eV": [2.88, 3.11], "mean_tensile_surface_stress_averaged_over_directions_N_per_m": 0.3, "outer_atoms_move_out_from_slab_middle_A": [{"Ca": -0.17}, {"Ca": -0.26}]}, "ground_state": {"method": "r²SCAN", "program": "dft", "energy_above_hull_meV_per_atom": 6, "magnetic_order": "none"}, "notes_on_the_results": {"notes": ["Another cut of this face gives 0.7 J/m², as the mean of its two sides.", "Another cut of this face gives 0.72 J/m²."]}, "run_times": {"this_property": ["The learned potential PET-OMat, first guess at the structure, which DFT may not use (12 atoms): 12 s on 4 vCPUs (AMD EPYC).", "The learned potential PET-OMat, screening and relaxations of candidate slabs, 4 runs (at most 112 atoms): from 37 s (1 face) to 4.0 min (12 faces) on 16 vCPUs, summing to 6.0 min.", "r²SCAN relaxation in a fixed cell, 6 runs (cell with vacuum, 4 steps): from 21 s (24 atoms, 36 k-points) to 2.0 min (48 atoms, 12 k-points) on 16 vCPUs, summing to 7.0 min.", "r²SCAN single point, 10 runs: from 10 s (12 atoms, 567 k-points) to 3.7 min (48 atoms, 30 k-points, cell with vacuum) on 16 vCPUs, summing to 11 min.", "Together these used 6.4 vCPU-hours.", "These runs were for 6 cuts of its faces together."]}}